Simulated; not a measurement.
{"formula": "Ca3Zn6Sn5", "space_group": "Pmmn", "property": "plasma frequency and Fermi velocity", "method": {"name": "r²SCAN", "program": "The DFT code and BoltzTraP2 26.3.1", "known_error": "In our tests on 28 metals, its plasma frequencies missed the measured ones by 13% in the median and were mostly too high, most of all in the magnets Fe and FeSn, at 1.7 and 2.6 times the measured."}, "notes": ["BoltzTraP2 interpolated the bands from 7560 irreducible k-points. The sums over the Fermi surface are at 300 K, without spin–orbit coupling. The plasma frequency is Drude's, unscreened. All electrons are taken to have one mean free path λ, which isn't calculated. Correlations that make electrons heavier are left out.", "The remaining notes are on the crystal's structure and ground state.", "r²SCAN puts grey tin, the reference for Sn, about 0.1 eV per atom too far below white tin, the metal (against the real difference in Mehl et al., arXiv:2010.07168). So a metal's formation energy can be about 0.1 eV too high for each Sn atom, as our fit to measured intermetallics also finds, with a wide scatter. That changes its energy above the hull only where elemental Sn is a competing phase."], "caution": "The crystal's structure or ground state is in some doubt; see the notes after the results.", "structure": {"origin_choice": 2, "cell": {"a": 4.341, "b": 12.97, "c": 11.199}, "sites": [["Ca", "2a", 0.25, 0.25, 0.2473], ["Ca", "4e", 0.25, 0.5761, 0.2498], ["Zn", "2b", 0.25, 0.75, 0.0015], ["Zn", "2b", 0.25, 0.75, 0.4832], ["Zn", "4e", 0.25, 0.0975, 0.5092], ["Zn", "4e", 0.25, 0.5863, 0.8707], ["Sn", "2a", 0.25, 0.25, 0.6768], ["Sn", "4e", 0.25, 0.1095, 0.9781], ["Sn", "4e", 0.25, 0.5849, 0.6348]], "relaxed_in": "r²SCAN", "starting_structure": "a calculated one from the Alexandria database"}, "values": {"plasma_frequency_eV": 3.88, "rms_fermi_velocity_1e5_m_per_s": 6.5, "resistivity_times_mean_free_path_1e-16_ohm_m2": 22.9, "lowest_plasma_frequency_eV": 2.88, "highest_plasma_frequency_eV": 4.6, "resistivity_times_mean_free_path_along_best_axis_1e-16_ohm_m2": 16.6, "resistivity_times_mean_free_path_along_worst_axis_1e-16_ohm_m2": 36.6}, "ground_state": {"method": "r²SCAN", "program": "dft", "energy_above_hull_meV_per_atom": 66, "magnetic_order": "none"}, "notes_on_the_results": {"notes": ["The plasma frequency is 4.60 eV along a, 3.96 along b and 2.88 along c, with a root mean square of 3.88. On their own k-mesh, these sums have 0.31 states per eV and atom at the Fermi level.", "The resistivity times λ is 16.6 × 10⁻¹⁶ Ω m² along a, 23.1 along b and 36.6 along c, with a harmonic mean of 22.9.", "The remaining notes are on the crystal's structure and ground state.", "The crystal's relaxation moved far from the starting structure."]}, "run_times": {"this_property": ["r²SCAN single point with band energies, 21 runs (28 atoms, 84 k-points): from 57 s (bands at 32 k-points) to 6.4 min (bands at 1,080 k-points) on 16 vCPUs, summing to 77 min.", "BoltzTraP2, band interpolation and Boltzmann transport, 6 runs (28 atoms, 11 bands): from 4 s (32 irreducible k-points) to 45 s (2,760 irreducible k-points) on 4 vCPUs (Intel Xeon), summing to 72 s.", "BoltzTraP2, band interpolation and Boltzmann transport (28 atoms, 11 bands, 7,560 irreducible k-points): 3.6 min on 32 vCPUs (AMD EPYC).", "Together these used 23 vCPU-hours."]}}